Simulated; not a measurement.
{"formula": "PtRhF6", "space_group": "C2", "property": "a calculation that gave no result", "of": {"calculation": "magnetocrystalline anisotropy", "settings": {"functional": "r2SCAN", "self-consistent": false}}, "method": {"name": "magnetocrystalline anisotropy, for the crystal as relaxed in r²SCAN", "program": "dft"}, "notes": ["The remaining notes are on the crystal's structure and ground state.", "The magnetic orders were compared without spin–orbit coupling, which is strong on Pt, and can change which is lowest.", "r²SCAN can choose the wrong magnetic order, or give one to a crystal that really has none."], "caution": "The crystal's structure or ground state is in some doubt; see the notes after the results.", "structure": {"cell": {"a": 4.965, "b": 8.363, "c": 4.716, "beta": 94.36}, "sites": [["Pt", "2a", 0, 0, 0], ["Rh", "2b", 0, 0.6687, 0.5], ["F", "4c", 0.1463, 0.5045, 0.2641], ["F", "4c", 0.1578, 0.1741, 0.2512], ["F", "4c", 0.1701, 0.8318, 0.2514]], "relaxed_in": "r²SCAN", "starting_structure": "a calculated one from the Alexandria database"}, "ground_state": {"method": "r²SCAN", "program": "dft", "energy_above_hull_meV_per_atom": 37, "magnetic_order": "antiferromagnetic", "kind_of_order_is_decided_in_this_method": false}, "notes_on_the_results": {"notes": ["The anisotropy is not settled, since second variation couldn't be solved, and self-consistent runs alone aren't made for an order of so low a symmetry. The finest k-mesh has 90 points, with a smearing of 0.05 eV.", "The remaining notes are on the crystal's structure and ground state.", "The crystal's relaxation began in space group P312 with 8 atoms in the primitive cell, and didn't keep that symmetry.", "The magnetic order is undecided, since the states that were compared may fill their orbitals differently.", "Against the structure on which the magnetic orders were first compared, the lowest one's relaxation strains the crystal by up to 4.7% and shifts atoms by up to 0.09 Å.", "Without a U, the gap in r²SCAN of a compound with moments on an open d shell can be several times too narrow."]}, "run_times": {"this_calculation": ["r²SCAN single point with force-theorem magnetic anisotropy, stopped by an error (16 atoms, 90 k-points, spin-polarised): 46 s on 16 vCPUs (AMD EPYC).", "r²SCAN single point (16 atoms, 90 k-points, spin-polarised): 18 s on 16 vCPUs (AMD EPYC).", "pymatgen, Ewald sums of magnetic dipoles: 1 s on 4 vCPUs (AMD EPYC).", "Together these used 17 vCPU-minutes."]}}